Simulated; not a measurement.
{"formula": "KPuCl5", "space_group": "C2/c", "property": "effective masses", "method": {"name": "r²SCAN+rVV10 without spin–orbit coupling or phonons, as the bare bands' conductivity masses, averaged over each edge's carriers at 300 K", "program": "The DFT code and BoltzTraP2 26.3.1"}, "notes": ["A carrier's mass is the harmonic mean over directions.", "The distance to the next band is the least at one k-point, among the states within 0.1 eV of the edge.", "A density-of-states mass is that of one band with both spins which would hold as many carriers.", "The moments are held in their order, which a real crystal may have lost at 300 K. Another order, even of nearly the same energy, can halve or double a heavy mass.", "Values are capped at 50 mₑ. A heavier mass is only rough, and the interpolation's noise can make it far too light.", "In reality an actinide's 5f bands are much changed by spin–orbit coupling and by correlation, which are left out, so the figures for any edge that is made of them are only a rough guide.", "Coordinates of k are in the reciprocal axes of the conventional cell.", "The remaining notes are on the crystal's structure and ground state.", "A partly filled 5f shell has several states in r²SCAN, and a calculation can end in one that is up to 0.1 eV per atom above the lowest, with another gap and another ranking of the magnetic orders.", "r²SCAN puts the filled 5f levels of plutonium too high and the empty ones too low, so the real gap may be much wider than r²SCAN's, as it was by 1.5 to 2 eV in our tests of three dioxides.", "r²SCAN+rVV10 can choose the wrong magnetic order, or give one to a crystal that really has none."], "caution": "Some of these results are doubtful; see the notes after them.", "structure": {"cell": {"a": 11.469, "b": 7.375, "c": 10.83, "beta": 114.19}, "sites": [["K", "4e", 0, 0.4902, 0.25], ["Pu", "4a", 0, 0, 0], ["Cl", "4e", 0, 0.0425, 0.25], ["Cl", "8f", 0.1093, 0.3094, 1.0267], ["Cl", "8f", 0.2086, 0.1679, 0.6249]], "relaxed_in": "r²SCAN+rVV10", "starting_structure": "a calculated one from the Alexandria database"}, "values": {"electron_mass_mₑ": 22, "electron_masses_by_direction_mₑ": {"along c": 7.7, "along b": "over 50", "normal to the bc plane": "over 50"}, "electron_density_of_states_mass_mₑ": 12, "effective_density_of_conduction_states_at_300_K_per_cm3": 1.1e+21, "conduction_bottom_at": "zone-boundary point k = (1, 0, 0)", "distance_to_the_next_conduction_band_of_its_spin_eV": 0.0, "distance_to_the_conduction_bottom_of_the_other_spin_eV": 1.03, "hole_mass_mₑ": 4.6, "hole_masses_by_direction_mₑ": {"at 3° from the normal to the ab plane": 3.5, "along b": 4.4, "at 3° from a": 7.5}, "hole_density_of_states_mass_mₑ": 2.5, "effective_density_of_valence_states_at_300_K_per_cm3": 9.9e+19, "valence_top_at": "Γ", "distance_to_the_next_valence_band_of_its_spin_eV": 0.0, "distance_to_the_valence_top_of_the_other_spin_eV": 0.58}, "ground_state": {"method": "r²SCAN+rVV10", "program": "dft", "energy_above_hull_meV_per_atom": 57, "magnetic_order": "ferromagnetic", "kind_of_order_is_decided_in_this_method": false}, "notes_on_the_results": {"notes": ["Electrons, whose edge lies at the zone-boundary point k = (1, 0, 0): 7.67 mₑ along c, 500 along b and 530 normal to the bc plane, with a harmonic mean of 22.4. Their density-of-states mass, that of one band with both spins which would hold as many carriers as all their valleys do, is 12.4 mₑ. At the edge's own wavevector, the next band of its spin lies 0.15 eV higher. Among the states within 0.1 eV of the edge, that vertical distance falls to zero. The other spin's edge lies about 1.03 eV higher.", "The gap of these bands, 0.96 eV, is well under HSE06's, 2.52, so their edges may be other states than the real ones, or have other shapes.", "The interpolation failed our checks on a uniform k-mesh of 147 points, so these masses are from one of 405, with any finer points near the band edges.", "The remaining notes are on the crystal's structure and ground state.", "The crystal's relaxation moved far from the starting structure.", "The ground state's moments on plutonium are the spins alone, without the orbital moments that spin–orbit coupling brings. The real moments on plutonium, and their order, may be quite different, or they may vanish.", "The magnetic order is undecided, since the lowest states are too close to rank with confidence.", "The gap depends on the order: in r²SCAN+rVV10 and on the same k-points, another state, with opposed spins and no net moment, has a gap that is 0.12 eV wider."], "on_the_method": {"known_error": "We have no test on magnets or on bands as narrow as its electrons' and holes', whose masses depend strongly on the functional, and whose real carriers often hop as small polarons."}}, "run_times": {"this_property": ["r²SCAN+rVV10 single point with band energies, 12 runs (14 atoms, 128 k-points, spin-polarised): from 2.6 min (bands at 44 k-points) to 11 min (bands at 320 k-points) on 16 vCPUs, summing to 64 min.", "BoltzTraP2, band interpolation and Boltzmann transport, 2 runs (14 atoms, 10 bands): 4 s (382 irreducible k-points) and 22 s (1,615 irreducible k-points) on 4 vCPUs (AMD EPYC).", "Together these used 17 vCPU-hours."]}}